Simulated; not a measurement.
{"formula": "MgAg8Sn2", "space_group": "Immm", "property": "optical response and colour of a metal", "method": {"name": "r²SCAN", "program": "dft", "known_error": "In our tests on 21 metals, its reflectance near 633 nm missed the measured one by 4 percentage points in the median, but by 19 to 28 in copper, TiN and AuAl₂, and in an earlier test by 38 in VN."}, "notes": ["The spectrum is that of independent particles, without local fields or spin–orbit coupling. The free electrons' damping isn't calculated, but taken as 0.1 eV. The transitions between bands are smeared by 0.1 eV, and their lifetimes, which would smooth peaks and dips, are left out.", "A reflectance is a flat surface's at normal incidence, and the colour is that of its mirror reflection in daylight. They and ε are means over polarisations. The film is free-standing and has that mean ε, and the sunlight is AM1.5G. The sphere is far smaller than the wavelength, and a value for a range is a mean over photon energy.", "r²SCAN puts the filled d bands of Ag too high, so any transitions from them begin too low, in a true metal by some tenths of an eV.", "The lowest plasmon is taken as the first energy at which ε₁ rises through zero with an ε₂ under 2, or under 5 if that zero is sharp. The strongest peak of energy loss can lie far higher. Over 8 eV ε₁ often grazes zero, so the plasmon can be many eV wide, and another zero could have counted. Its energy hasn't been tested against measurement.", "The remaining notes are on the crystal's structure and ground state.", "r²SCAN puts grey tin, the reference for Sn, about 0.1 eV per atom too far below white tin, the metal (against the real difference in Mehl et al., arXiv:2010.07168). So a metal's formation energy can be about 0.1 eV too high for each Sn atom, as our fit to measured intermetallics also finds, with a wide scatter. That changes its energy above the hull only where elemental Sn is a competing phase."], "values": {"unscreened_plasma_energy_of_free_electrons_eV": 6.37, "least_unscreened_plasma_energy_over_polarisations_eV": 5.88, "polarisation_of_plasmon_and_onset": "along b", "lowest_plasmon_eV": 8.97, "interband_onset_eV": null, "reflectance_percent": {"450 nm": 65, "550 nm": 78, "633 nm": 82, "650 nm": 82}, "permittivity_at_633_nm": {"ε1": -19, "ε2": 10}, "interband_ε2": {"0.5 eV": 102, "0.75 eV": 66, "1 eV": 46, "1.25 eV": 30, "1.5 eV": 17, "2 eV": 9.3, "3 eV": 6.2, "5 eV": 3.4}, "plasmonic_quality_−ε1/ε2_at_633_nm": 1.9, "colour_CIELAB": {"L*": 91, "a*": -1, "b*": 9, "C*": 9}, "sunlight_absorbed_by_an_opaque_piece_percent": 19, "daylight_through_a_10_nm_film_percent": 34, "width_of_hyperbolic_range_eV": 0.0, "absorption_of_a_small_sphere_in_water_um2_per_um3": {"400 to 700 nm": 21, "700 to 1350 nm": 2.0}, "mean_interband_ε2_from_800_to_2500_nm": 48}, "structure": {"cell": {"a": 4.164, "b": 8.62, "c": 11.845}, "sites": [["Mg", "2a", 0, 0, 0], ["Ag", "4h", 0, 0.2626, 0.5], ["Ag", "4j", 0.5, 0, 0.1706], ["Ag", "8l", 0, 0.2502, 0.1633], ["Sn", "4i", 0, 0, 0.3488]], "relaxed_in": "r²SCAN", "starting_structure": "a calculated one from the Alexandria database"}, "ground_state": {"method": "r²SCAN", "program": "dft", "energy_above_hull_meV_per_atom": 58, "magnetic_order": "none"}, "notes_on_the_results": {"notes": ["The free electrons' plasma energy is 6.37 eV (6.5 along a, 6.7 along b and 5.9 along c). The plasmon is given for light polarised along b, where the crystal conducts best. With the transitions between bands, the lowest plasmon lies at 8.97 eV, where that polarisation's ε₁ rises through zero and ε₂, with the free electrons' part, is 1.7.", "For light polarised along b, the ε₂ of the transitions between bands is already over 1 at 0.3 eV, the lowest energy that is looked at, so no onset is given. A clear window, in which it stays under 1 just above the plasmon, is looked for only where the plasmon lies under 5 eV.", "The absorption of a small sphere of it in water has no strong, clear peak between 0.5 and 5 eV, but rises to 124 μm² per μm³ by 5 eV. The sphere's plasmon needs ε₁ near −3.5 and a small ε₂.", "The remaining notes are on the crystal's structure and ground state.", "Another structure of this formula, one from Alexandria in space group C2/m, lies 16 meV per atom below the crystal."]}, "run_times": {"this_property": ["r²SCAN single point with independent-particle optics (11 atoms, 288 k-points, 144-point k-mesh for the optics, 159 bands, k·p interpolation between the k-points): 1.9 min on 4 vCPUs (Intel Xeon)."]}}